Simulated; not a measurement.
{"formula": "C12H12O2", "space_group": "P2_1/c", "property": "electric field gradients and quadrupole couplings", "method": {"name": "r²SCAN+rVV10", "program": "dft", "known_error": "In our tests on 74 crystals, 83 quadrupole couplings of various elements lay typically 10% from the measured ones, and within 25% four times in five, though small ones can be far off."}, "notes": ["The gradients are for atoms at rest. Vzz is the tensor's principal value of largest size. A coupling is the size of eQVzz/h, for the isotope's tabulated quadrupole moment Q (Stone, IAEA, INDC(NDS)-0833, 2021). A site's number counts its element's sites in the structure's order.", "Our tests had no ²H. Where water or a CH₃, NH₃ or NH₄ group turns, a measured coupling is an average, and can be far smaller.", "The remaining notes are on the crystal's structure and ground state.", "In a crystal of molecules, the gap in r²SCAN+rVV10 was typically 35 to 45% narrower than by G₀W₀ in our tests."], "values": {"sites": {"C1": {"Vzz_1e21_V_per_m2": 1.98, "asymmetry": 0.15}, "C2": {"Vzz_1e21_V_per_m2": 2.18, "asymmetry": 0.24}, "C3": {"Vzz_1e21_V_per_m2": -3.43, "asymmetry": 0.17}, "C4": {"Vzz_1e21_V_per_m2": 2.94, "asymmetry": 0.22}, "C5": {"Vzz_1e21_V_per_m2": 2.23, "asymmetry": 0.33}, "C6": {"Vzz_1e21_V_per_m2": 4.57, "asymmetry": 0.1}, "H1": {"Vzz_1e21_V_per_m2": 2.89, "asymmetry": 0.09, "isotope": "2H", "quadrupole_coupling_size_MHz": 0.2, "highest_NQR_line_MHz": 0.154}, "H2": {"Vzz_1e21_V_per_m2": 2.67, "asymmetry": 0.09, "isotope": "2H", "quadrupole_coupling_size_MHz": 0.185, "highest_NQR_line_MHz": 0.143}, "H3": {"Vzz_1e21_V_per_m2": 2.67, "asymmetry": 0.08, "isotope": "2H", "quadrupole_coupling_size_MHz": 0.185, "highest_NQR_line_MHz": 0.142}, "H4": {"Vzz_1e21_V_per_m2": 2.92, "asymmetry": 0.06, "isotope": "2H", "quadrupole_coupling_size_MHz": 0.202, "highest_NQR_line_MHz": 0.154}, "H5": {"Vzz_1e21_V_per_m2": 2.92, "asymmetry": 0.06, "isotope": "2H", "quadrupole_coupling_size_MHz": 0.202, "highest_NQR_line_MHz": 0.154}, "H6": {"Vzz_1e21_V_per_m2": 2.73, "asymmetry": 0.1, "isotope": "2H", "quadrupole_coupling_size_MHz": 0.189, "highest_NQR_line_MHz": 0.146}, "O": {"Vzz_1e21_V_per_m2": 17.3, "asymmetry": 0.65, "Vzz_axis": "at 32° to its shortest bond (to C)", "isotope": "17O", "quadrupole_coupling_size_MHz": 10.7, "highest_NQR_line_MHz": 3.0}}}, "structure": {"cell": {"a": 6.858, "b": 10.06, "c": 6.37, "beta": 93.62}, "sites": [["C", "4e", 0.0389, 0.1429, 0.1779], ["C", "4e", 0.0934, 0.5, 0.0558], ["C", "4e", 0.1158, 0.5737, 0.2471], ["C", "4e", 0.222, 0.1402, 0.2906], ["C", "4e", 0.2504, 0.0709, 0.4756], ["C", "4e", 0.3326, 0.6499, 0.5271], ["H", "4e", 0.0223, 0.199, 0.0331], ["H", "4e", 0.2342, 0.6222, 0.6483], ["H", "4e", 0.3142, 0.7555, 0.4896], ["H", "4e", 0.3419, 0.1942, 0.228], ["H", "4e", 0.3916, 0.0696, 0.5615], ["H", "4e", 0.4827, 0.6291, 0.5826], ["O", "4e", 0.2977, 0.5706, 0.3431]], "relaxed_in": "r²SCAN+rVV10", "starting_structure": "a measured one from the Crystallography Open Database"}, "ground_state": {"method": "r²SCAN+rVV10", "program": "dft", "energy_above_hull_meV_per_atom": 187, "magnetic_order": "none"}, "notes_on_the_results": {"notes": ["By Löwdin's projections, O's p orbital along the axis of Vzz holds 1.25 electrons, and the two across it 1.73 each on average. These counts move charge from anions to cations, so they compare only between sites with like neighbours, and to about 0.03 electron. In our tests such counts followed large changes of a gradient, but not always those of about 10%.", "The remaining notes are on the crystal's structure and ground state.", "Its volume ends 6% smaller than in the measured structure from which it began. The calculation leaves out thermal and zero-point expansion."]}, "run_times": {"this_property": ["r²SCAN+rVV10 single point with electric field gradients (52 atoms, 90 k-points): 15 s on 16 vCPUs (AMD EPYC).", "r²SCAN+rVV10 single point (52 atoms, 90 k-points): 21 s on 16 vCPUs (AMD EPYC).", "Together these used 9.6 vCPU-minutes."]}}